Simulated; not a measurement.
{"series": "Binding of C₂H₇NO, to give Hg(II) with n × ethanolamine, at a net charge of +2", "what_changes": "the number of ligands, n", "about": "These values are gathered from the members' own records, and the series may have further members that aren't given here. A pair of members is compared in the methods that have both. The methods disagree on it if two put it in opposite orders, each by more than any stated margin, and it's otherwise too close to tell if one is within that margin. Signs are counted likewise. A percentage is null where the mean size is within the margin. Agreement between methods doesn't show that they're right.", "quantities": [{"quantity": "log₁₀ K of binding, with 12 outer waters", "methods_and_checks": ["Single points in def2-TZVPD and SMD water, with any CCSD(T) in a local approximation (DLPNO) and near its basis limit, on B3LYP-D4's structures and vibrations of the lowest forms that a learned potential proposed, at 25 °C. Any CCSD(T) has ωB97M-V's outer waters. All methods share their arrangements, which scatter by about 6 kJ/mol a solute, so small differences between members may be chance. Against 553 binding constants that were measured, or follow from measured constants, ωB97M-V's values with 12 outer waters were 2.5 powers of ten off on average (50% of their mean size), with a mean error of +1.8. The other methods' average misses were: PBE0-D3(BJ) 3.3, r²SCAN-D4 2.9, CCSD(T) 2.5 (on 131). Between like-charged cases that differ only in the ion or the ligand, the 2741 changes were off by 67% of their measured mean size, and 92% of the 1754 of a power of ten or more had the right sign. Within one oxidation state, the 2708 changes were off by 67% of their measured mean size, and 92% of the 1736 of a power of ten or more had the right sign. The check of ωB97M-V, whose marks were 2 powers of ten, 50% and 85%, was missed."], "members": [{"member": "n = 1", "note": "[Hg(H₂O)₆]²⁺ + C₂H₇NO ⇌ [Hg(C₂H₇NO)(H₂O)₃]²⁺ + 3 H₂O.", "ωB97M-V": 8.5, "PBE0-D3(BJ)": 11.0, "r²SCAN-D4": 9.3, "CCSD(T)": 11.4}, {"member": "n = 2", "note": "[Hg(C₂H₇NO)(H₂O)₃]²⁺ + C₂H₇NO ⇌ [Hg(C₂H₇NO)₂]²⁺ + 3 H₂O.", "ωB97M-V": 8.8, "PBE0-D3(BJ)": 10.4, "r²SCAN-D4": 8.7, "CCSD(T)": 12.3}], "agreement": {"margin": 0.5, "all methods": {"on_each_member's_sign": {"agree": 2, "disagree": 0}, "on_each_pair's_order": {"agree": 0, "disagree": 1}}, "PBE0-D3(BJ) against ωB97M-V": {"on_each_member's_sign": {"agree": 2, "disagree": 0}, "on_each_pair's_order": {"agree": 0, "disagree": 0, "too_close_to_tell": 1}, "mean_difference": 2.05, "mean_absolute_difference_as_percent_of_the_mean_size": 23.7, "mean_absolute_difference_in_changes_between_members_as_percent_of_their_mean_size": null}, "r²SCAN-D4 against ωB97M-V": {"on_each_member's_sign": {"agree": 2, "disagree": 0}, "on_each_pair's_order": {"agree": 0, "disagree": 0, "too_close_to_tell": 1}, "mean_difference": 0.35, "mean_absolute_difference_as_percent_of_the_mean_size": 5.2, "mean_absolute_difference_in_changes_between_members_as_percent_of_their_mean_size": null}, "CCSD(T) against ωB97M-V": {"on_each_member's_sign": {"agree": 2, "disagree": 0}, "on_each_pair's_order": {"agree": 0, "disagree": 0, "too_close_to_tell": 1}, "mean_difference": 3.2, "mean_absolute_difference_as_percent_of_the_mean_size": 37.0, "mean_absolute_difference_in_changes_between_members_as_percent_of_their_mean_size": null}}}, {"quantity": "log₁₀ K of binding, with no outer waters", "methods_and_checks": ["Single points in def2-TZVPD and SMD water, with any CCSD(T) in a local approximation (DLPNO) and near its basis limit, on B3LYP-D4's structures and vibrations of the lowest forms that a learned potential proposed, at 25 °C. Each species' form was chosen by ωB97M-V, allowing for outer waters, and so needn't be its lowest without them, or in another method. Against 553 binding constants that were measured, or follow from measured constants, ωB97M-V's values with no outer waters were 9.3 powers of ten off on average (185% of their mean size), with a mean error of +9.3. The other methods' average misses were: PBE0-D3(BJ) 10.0, r²SCAN-D4 10.1, LC-ωPBE-D3(BJ) 10.4, CCSD(T) 9.1 (on 188). Between like-charged cases that differ only in the ion or the ligand, the 2741 changes were off by 121% of their measured mean size, and 93% of the 1754 of a power of ten or more had the right sign. Within one oxidation state, the 2708 changes were off by 120% of their measured mean size, and 93% of the 1736 of a power of ten or more had the right sign. The check of ωB97M-V, whose marks were 2 powers of ten, 50% and 85%, was missed."], "members": [{"member": "n = 1", "note": "[Hg(H₂O)₆]²⁺ + C₂H₇NO ⇌ [Hg(C₂H₇NO)(H₂O)₃]²⁺ + 3 H₂O.", "ωB97M-V": 10.6, "PBE0-D3(BJ)": 12.1, "r²SCAN-D4": 10.5, "LC-ωPBE-D3(BJ)": 12.9, "CCSD(T)": 13.5}, {"member": "n = 2", "note": "[Hg(C₂H₇NO)(H₂O)₃]²⁺ + C₂H₇NO ⇌ [Hg(C₂H₇NO)₂]²⁺ + 3 H₂O.", "ωB97M-V": 14.6, "PBE0-D3(BJ)": 16.8, "r²SCAN-D4": 15.5, "LC-ωPBE-D3(BJ)": 17.2, "CCSD(T)": 18.1}], "agreement": {"margin": 0.5, "all methods": {"on_each_member's_sign": {"agree": 2, "disagree": 0}, "on_each_pair's_order": {"agree": 1, "disagree": 0}}, "PBE0-D3(BJ) against ωB97M-V": {"on_each_member's_sign": {"agree": 2, "disagree": 0}, "on_each_pair's_order": {"agree": 1, "disagree": 0}, "mean_difference": 1.85, "mean_absolute_difference_as_percent_of_the_mean_size": 14.7, "mean_absolute_difference_in_changes_between_members_as_percent_of_their_mean_size": 17.5}, "r²SCAN-D4 against ωB97M-V": {"on_each_member's_sign": {"agree": 2, "disagree": 0}, "on_each_pair's_order": {"agree": 1, "disagree": 0}, "mean_difference": 0.4, "mean_absolute_difference_as_percent_of_the_mean_size": 4.0, "mean_absolute_difference_in_changes_between_members_as_percent_of_their_mean_size": 25.0}, "LC-ωPBE-D3(BJ) against ωB97M-V": {"on_each_member's_sign": {"agree": 2, "disagree": 0}, "on_each_pair's_order": {"agree": 1, "disagree": 0}, "mean_difference": 2.45, "mean_absolute_difference_as_percent_of_the_mean_size": 19.4, "mean_absolute_difference_in_changes_between_members_as_percent_of_their_mean_size": 7.5}, "CCSD(T) against ωB97M-V": {"on_each_member's_sign": {"agree": 2, "disagree": 0}, "on_each_pair's_order": {"agree": 1, "disagree": 0}, "mean_difference": 3.2, "mean_absolute_difference_as_percent_of_the_mean_size": 25.4, "mean_absolute_difference_in_changes_between_members_as_percent_of_their_mean_size": 15.0}}}, {"quantity": "the product's shortest bond from the centre to that ligand, in Å", "methods_and_checks": ["B3LYP-D4 in C-PCM water, with no outer waters. Each species' form was chosen by ωB97M-V, allowing for outer waters, and so needn't be its lowest without them, or in another method."], "members": [{"member": "n = 1", "note": "In [Hg(C₂H₇NO)(H₂O)₃]²⁺.", "B3LYP-D4": 2.168}, {"member": "n = 2", "note": "In [Hg(C₂H₇NO)₂]²⁺.", "B3LYP-D4": 2.117}]}]}